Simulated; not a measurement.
{"material": "amorphous SiO₂/largely crystalline HfO₂ with an oxide layer of 50% Sn and 50% Ti, at 10.9×10¹⁴ cations/cm²", "family": "thinner and thicker dipole layers between amorphous silica and largely crystalline hafnia", "design": {"dopant": "Ti", "codopant": "Sn", "share": 50, "cations": 12}, "added_cations_1e14_per_cm2": {"Sn": 5.44, "Ti": 5.44}, "method": "Learned potentials made this structure. NEP89 quenched the two films, and PET-MAD relaxed them, and then, with every mass set to 25 u, melted the middle of the stack at 5000 K, held it at 3200 K for 4.5 ps, cooled it to 1400 K in 9 ps and then to 100 K, and relaxed it. r²SCAN at 500 eV (PAW, Γ point, dipole correction) then relaxed it for up to 12 steps, towards 0.12 eV/Å. Atoms tagged 0 stayed where the potentials put them, and those tagged 2 moved as one body. The undoped stacks' and crystalline oxides' values were calculated beforehand in the DFT code, with the same PAW files. A threshold shift is the vacuum step of a blank, which is the same stack with a layer of HfO₂, less this stack's. The blank's layer has as many cations as this one. What HSE06 adds to the blank is taken from a blank with eight. No cell was tested for whether bonds still join the silica to the hafnia.", "check_against_measurements": "At this dose the method failed its check. With La, Al and Y, mean shifts from the blank were 0.37 V off, where predicting no shift gives 0.29, though the three came out in the measured order. From the stack with no layer, which wasn't the check's zero, they were 0.20 V off. The measured values were interpolated or scaled from other doses, and the other elements and quantities are unchecked at this one. No measured shift was compared for Sn. Measured with Ti alone, in other stacks: about +0.25 V for 1 nm of its oxide (Maeng et al., Applied Physics Letters 96, 082905, 2010).", "limits": "There is no silicon channel, gate metal or fixed charge, and the layer was put at the interface by hand. The potentials have no explicit long-range electrostatics. PET-MAD's energies favour large dipoles more than r²SCAN's do, so it probably exaggerates differences between layers. The slab's free faces can set its gap. The melt's height is fixed by an assumed volume for each oxide, which the added thickness mostly repeats.", "note": "This is one small glass. Its step scatters from glass to glass by 0.6 to 1.2 V, depending on the layer, so only the mean of many is a prediction. A state's shares are as the DFT code divides it among the atoms, and another division would give other shares.", "zero_of_the_shifts": "The blank only adds HfO₂ to HfO₂, which should shift nothing, yet its vacuum step lies 0.41 ± 0.05 V from that of the stack with no layer, for an unknown cause. So the zero of these shifts is unsure by about that much, and those from the blank were mostly more negative than the measured ones. This layer's mean shift is negative from the blank and positive from the stack with no layer, so the calculation doesn't show which way it moves a threshold.", "threshold_shift_of_all_cells_V": {"mean": -0.137, "standard_error": 0.065, "cells": 120, "mean_from_the_stack_with_no_layer": 0.294}, "r2SCAN": {"vacuum_step_hafnia_less_silica_eV": -1.588, "slab_gap_eV": 2.933, "highest_filled_state_shares": {"Si": 0.0, "O": 0.95, "Hf": 0.04, "Sn": 0.0, "Ti": 0.0}, "lowest_empty_state_shares": {"Si": 0.0, "O": 0.45, "Hf": 0.06, "Sn": 0.28, "Ti": 0.19}, "threshold_shift_V": -0.166, "largest_force_left_eV_per_angstrom": 1.09, "dopants": {"Sn": {"effective_coordination_number": 5.53, "oxygen_bond_angstrom": 2.059, "share_of_its_oxygens_on_Si": 0.14, "share_of_its_oxygens_on_Hf": 0.66}, "Ti": {"effective_coordination_number": 4.53, "oxygen_bond_angstrom": 1.886, "share_of_its_oxygens_on_Si": 0.28, "share_of_its_oxygens_on_Hf": 0.52}}, "Si_O_Si_bridges": 42, "oxygens_on_one_Si": 12, "O_O_bonds": 0}, "structure_from_the_learned_potentials": {"cell_angstrom": [10.5, 10.5, 31.0], "elements": "Si O O O O O O O O O Si O Si O O Si Si Si O O O O Si O O O O O Si O O Si O O O Si Si O O O O O O O O Si O Si O O Si Si Si O Si Si Si Si O O Si O O Si O O O Si O O Si O O O Hf Hf Hf O O Hf Hf O O O O Hf O O O Hf O O Hf O O O Hf O O Hf Hf Hf O Hf O O O O Hf O Hf O O O Hf Hf O O O O Hf O Hf O Hf O O O O Hf O O O O O O O Hf O O O O Hf Hf Sn Ti O O O Sn Ti Sn O O O O O O O Ti O Ti O O O O Sn O O O Ti O O O O Sn Ti Sn O O", "tags": "101111111000101100001001001001001111110001001000101111111000110011000111211211111111222211121212121221211221222221112122212122121222112111211222111111111111111111111111111111111111", "positions_angstrom": [[6.78, 4.218, 11.876], [1.604, 3.578, 8.898], [9.139, 1.646, 9.679], [1.986, 2.767, 11.356], [6.16, 3.706, 13.284], [8.018, 9.835, 10.274], [7.047, 10.217, 12.824], [5.679, 4.757, 10.783], [5.434, 9.646, 10.817], [5.848, 6.997, 9.261], [1.526, 3.075, 7.365], [8.261, 9.441, 5.634], [9.162, 2.42, 11.074], [1.726, 1.472, 7.3], [9.349, 7.631, 12.209], [2.142, 6.714, 11.026], [8.939, 3.014, 6.28], [4.393, 4.19, 7.307], [9.164, 0.213, 7.757], [5.529, 4.785, 6.249], [3.94, 1.2, 10.822], [5.599, 0.946, 6.463], [9.341, 0.075, 6.14], [10.347, 9.75, 13.545], [7.541, 5.536, 7.818], [2.897, 3.779, 6.702], [8.483, 3.027, 14.523], [0.413, 10.182, 5.878], [8.28, 0.438, 9.078], [1.851, 7.286, 12.496], [4.138, 5.215, 8.54], [7.196, 8.347, 6.266], [10.12, 3.681, 10.807], [6.885, 7.842, 11.696], [0.324, 9.85, 10.691], [0.312, 0.076, 12.172], [1.424, 9.109, 9.721], [7.666, 2.952, 11.369], [1.435, 9.415, 8.118], [3.192, 10.084, 6.229], [8.231, 4.339, 5.577], [9.815, 1.376, 12.149], [5.116, 2.912, 8.003], [6.744, 0.899, 8.792], [8.454, 6.677, 9.935], [7.1, 5.345, 6.259], [7.702, 2.66, 7.304], [7.386, 6.855, 8.762], [2.868, 9.454, 10.329], [7.171, 6.848, 5.579], [1.189, 3.8, 10.444], [4.847, 5.858, 9.865], [2.892, 1.621, 12.001], [7.803, 5.438, 12.194], [4.211, 10.275, 10.052], [8.145, 6.853, 11.511], [6.888, 9.439, 11.412], [1.708, 10.411, 6.861], [7.702, 8.119, 7.796], [9.097, 1.572, 5.488], [6.827, 3.056, 14.618], [3.568, 7.335, 14.564], [4.488, 10.1, 8.458], [6.295, 1.896, 7.601], [1.307, 7.518, 9.886], [1.847, 0.467, 12.452], [5.653, 8.899, 6.284], [4.717, 10.113, 6.849], [10.487, 3.394, 6.791], [1.592, 5.235, 10.93], [3.6, 8.739, 15.38], [3.743, 6.628, 10.732], [4.764, 5.969, 25.511], [0.239, 6.446, 18.196], [7.876, 4.305, 21.429], [6.203, 9.472, 23.985], [2.573, 0.627, 21.393], [3.932, 3.714, 19.462], [6.791, 7.785, 20.032], [7.906, 0.743, 21.41], [2.669, 7.738, 21.416], [9.114, 1.122, 19.586], [3.743, 2.399, 21.56], [3.351, 3.491, 16.468], [2.322, 5.971, 25.46], [0.952, 2.471, 23.979], [10.015, 9.471, 25.511], [5.088, 0.722, 23.693], [6.454, 5.922, 21.889], [10.218, 6.051, 16.32], [1.513, 7.995, 19.79], [10.337, 7.721, 23.697], [7.106, 4.29, 17.706], [5.089, 7.72, 23.698], [8.762, 9.489, 18.389], [10.338, 4.222, 23.695], [10.425, 9.522, 19.756], [2.322, 2.471, 25.453], [3.775, 5.844, 21.27], [8.868, 4.219, 25.088], [6.206, 2.471, 23.99], [10.476, 2.54, 20.319], [10.015, 5.97, 25.511], [10.484, 5.9, 20.148], [9.486, 7.691, 20.118], [5.088, 4.22, 23.697], [2.364, 0.718, 23.498], [0.954, 1.741, 15.289], [0.953, 5.972, 23.985], [2.322, 9.474, 25.458], [3.616, 4.218, 25.086], [7.573, 2.474, 25.467], [7.616, 4.216, 23.504], [1.116, 0.805, 19.957], [2.686, 4.12, 21.347], [7.862, 0.929, 17.942], [7.616, 0.726, 23.504], [1.27, 6.028, 21.784], [7.615, 7.72, 23.503], [4.763, 9.47, 25.509], [3.616, 0.719, 25.083], [1.236, 2.462, 21.903], [6.202, 5.97, 23.987], [8.961, 6.014, 21.667], [3.617, 7.719, 25.087], [7.573, 9.474, 25.458], [6.464, 2.413, 21.67], [2.366, 4.222, 23.499], [1.231, 9.445, 21.817], [8.867, 7.72, 25.087], [10.016, 2.469, 25.508], [10.337, 0.72, 23.693], [2.793, 5.892, 18.356], [1.251, 4.12, 19.939], [4.764, 2.468, 25.512], [4.102, 0.542, 19.847], [6.309, 2.442, 18.237], [5.23, 2.226, 20.033], [7.573, 5.972, 25.46], [9.255, 4.249, 19.824], [10.344, 6.561, 14.316], [2.365, 7.72, 23.503], [0.953, 9.471, 23.983], [8.868, 0.72, 25.088], [2.082, 7.698, 17.837], [8.119, 7.794, 21.411], [6.622, 4.465, 19.825], [6.407, 1.506, 14.868], [1.592, 6.788, 16.066], [8.096, 8.385, 16.84], [6.522, 10.183, 14.618], [0.598, 10.191, 15.947], [6.926, 10.032, 16.656], [9.026, 2.504, 21.736], [3.54, 2.145, 13.398], [9.937, 8.436, 15.944], [7.736, 8.477, 14.732], [9.029, 9.588, 21.418], [3.715, 8.498, 16.987], [3.792, 4.598, 17.84], [4.873, 9.576, 14.775], [9.442, 8.145, 13.935], [2.24, 9.595, 15.079], [8.613, 2.884, 17.338], [6.556, 9.554, 21.914], [0.125, 4.141, 16.095], [5.308, 9.424, 20.334], [4.212, 7.832, 19.809], [1.019, 9.495, 17.82], [2.173, 4.754, 13.996], [9.695, 2.615, 15.801], [5.408, 5.546, 18.013], [9.44, 0.76, 16.404], [3.773, 9.436, 21.755], [6.65, 0.421, 19.731], [5.439, 6.173, 20.099], [1.973, 6.513, 14.17], [2.466, 3.0, 14.811], [6.446, 3.996, 15.886], [8.194, 6.337, 17.0]]}, "structure_after_r2SCAN": {"cell_angstrom": [10.5, 10.5, 31.0], "elements": "Si O O O O O O O O O Si O Si O O Si Si Si O O O O Si O O O O O Si O O Si O O O Si Si O O O O O O O O Si O Si O O Si Si Si O Si Si Si Si O O Si O O Si O O O Si O O Si O O O Hf Hf Hf O O Hf Hf O O O O Hf O O O Hf O O Hf O O O Hf O O Hf Hf Hf O Hf O O O O Hf O Hf O O O Hf Hf O O O O Hf O Hf O Hf O O O O Hf O O O O O O O Hf O O O O Hf Hf Sn Ti O O O Sn Ti Sn O O O O O O O Ti O Ti O O O O Sn O O O Ti O O O O Sn Ti Sn O O", "tags": "101111111000101100001001001001001111110001001000101111111000110011000111211211111111222211121212121221211221222221112122212122121222112111211222111111111111111111111111111111111111", "positions_angstrom": [[6.958, 4.3, 11.904], [1.604, 3.578, 8.898], [9.142, 1.633, 9.694], [2.32, 3.147, 11.38], [6.526, 3.816, 13.397], [8.071, 9.797, 10.219], [7.417, 10.299, 12.774], [5.793, 4.791, 10.834], [5.528, 9.831, 10.938], [5.848, 6.997, 9.261], [1.526, 3.075, 7.365], [8.261, 9.441, 5.634], [9.236, 2.416, 11.075], [1.726, 1.472, 7.3], [9.483, 7.843, 12.032], [2.179, 6.785, 10.976], [8.939, 3.014, 6.28], [4.393, 4.19, 7.307], [9.164, 0.213, 7.757], [5.529, 4.785, 6.249], [4.013, 1.354, 10.586], [5.599, 0.946, 6.463], [9.341, 0.075, 6.14], [10.81, 9.828, 13.49], [7.541, 5.536, 7.818], [2.897, 3.779, 6.702], [9.135, 3.355, 14.235], [0.413, 10.182, 5.878], [8.28, 0.438, 9.078], [2.082, 7.471, 12.444], [4.138, 5.215, 8.54], [7.196, 8.347, 6.266], [10.255, 3.613, 10.828], [6.955, 7.905, 11.731], [0.456, 9.971, 10.653], [0.527, 0.213, 12.105], [1.536, 9.19, 9.711], [7.768, 3.012, 11.35], [1.435, 9.415, 8.118], [3.192, 10.084, 6.229], [8.231, 4.339, 5.577], [9.904, 1.388, 12.161], [5.116, 2.912, 8.003], [6.744, 0.899, 8.792], [8.479, 6.727, 9.906], [7.1, 5.345, 6.259], [7.702, 2.66, 7.304], [7.386, 6.855, 8.762], [2.982, 9.496, 10.355], [7.171, 6.848, 5.579], [1.277, 3.912, 10.441], [4.898, 5.815, 9.869], [3.137, 1.857, 11.867], [7.976, 5.541, 12.156], [4.313, 10.343, 10.048], [8.254, 6.971, 11.48], [7.009, 9.498, 11.425], [1.708, 10.411, 6.861], [7.702, 8.119, 7.796], [9.097, 1.572, 5.488], [7.518, 3.301, 14.597], [4.665, 7.687, 14.18], [4.488, 10.1, 8.458], [6.295, 1.896, 7.601], [1.387, 7.61, 9.851], [2.019, 0.763, 12.277], [5.653, 8.899, 6.284], [4.717, 10.113, 6.849], [10.487, 3.394, 6.791], [1.39, 5.42, 10.886], [4.362, 9.05, 15.07], [3.767, 6.523, 10.756], [5.831, 6.244, 25.059], [1.181, 6.589, 17.737], [8.893, 4.546, 21.0], [7.27, 9.747, 23.532], [3.574, 0.925, 20.934], [4.854, 3.954, 19.012], [7.763, 8.08, 19.442], [8.931, 0.998, 20.964], [3.65, 8.029, 20.959], [10.042, 1.423, 19.112], [4.755, 2.708, 21.173], [4.199, 3.684, 16.109], [3.39, 6.246, 25.008], [2.02, 2.746, 23.527], [11.082, 9.745, 25.059], [6.155, 0.996, 23.241], [7.553, 6.402, 21.391], [11.01, 6.024, 15.881], [2.409, 8.138, 19.344], [11.404, 7.996, 23.244], [8.191, 4.585, 17.584], [6.156, 7.994, 23.246], [9.69, 9.754, 18.051], [11.406, 4.496, 23.243], [11.386, 9.759, 19.325], [3.39, 2.746, 25.0], [4.787, 6.098, 20.848], [9.936, 4.494, 24.636], [7.273, 2.745, 23.537], [11.453, 2.79, 19.811], [11.082, 6.245, 25.059], [11.448, 6.178, 19.736], [10.388, 7.925, 19.666], [6.155, 4.494, 23.245], [3.431, 0.993, 23.045], [1.698, 1.753, 15.073], [2.021, 6.246, 23.533], [3.39, 9.749, 25.006], [4.683, 4.493, 24.633], [8.64, 2.748, 25.015], [8.683, 4.491, 23.052], [2.064, 1.05, 19.515], [3.652, 4.399, 20.872], [8.724, 1.122, 17.521], [8.683, 1.001, 23.052], [2.293, 6.294, 21.339], [8.682, 7.995, 23.051], [5.83, 9.744, 25.056], [4.684, 0.994, 24.63], [2.249, 2.735, 21.413], [7.27, 6.244, 23.535], [10.0, 6.22, 21.255], [4.684, 7.994, 24.634], [8.64, 9.749, 25.006], [7.503, 2.653, 21.299], [3.433, 4.497, 23.046], [2.268, 9.698, 21.342], [9.935, 7.995, 24.635], [11.084, 2.744, 25.056], [11.404, 0.995, 23.241], [3.817, 6.126, 17.741], [2.157, 4.416, 19.493], [5.831, 2.743, 25.059], [5.073, 0.854, 19.428], [7.387, 2.683, 17.964], [6.219, 2.533, 19.67], [8.64, 6.246, 25.008], [10.081, 4.549, 19.256], [10.313, 6.417, 14.073], [3.433, 7.995, 23.05], [2.02, 9.746, 23.531], [9.936, 0.995, 24.635], [2.809, 7.825, 17.349], [9.032, 8.016, 20.961], [7.439, 4.631, 19.589], [7.357, 1.717, 15.001], [2.304, 6.892, 15.492], [8.859, 8.442, 16.772], [7.234, 10.39, 14.619], [1.214, 10.243, 15.437], [7.619, 10.077, 16.637], [10.064, 2.796, 21.26], [3.912, 2.244, 13.224], [10.622, 8.445, 15.689], [8.243, 8.577, 14.723], [10.043, 9.857, 20.982], [4.432, 8.708, 16.648], [4.864, 4.817, 17.363], [5.473, 10.173, 14.714], [9.838, 8.123, 13.78], [2.869, 9.507, 14.653], [9.677, 3.231, 16.911], [7.587, 9.721, 21.454], [1.237, 4.167, 15.374], [6.282, 9.712, 19.9], [5.159, 8.13, 19.415], [1.804, 9.664, 17.341], [3.279, 5.055, 13.606], [10.436, 2.717, 15.35], [6.47, 5.863, 17.73], [10.032, 0.89, 15.861], [4.782, 9.734, 21.327], [7.601, 0.686, 19.382], [6.39, 6.496, 19.671], [3.143, 6.798, 13.831], [2.993, 3.329, 14.611], [7.248, 4.268, 15.855], [9.13, 6.383, 16.873]]}, "run_times": ["melt and quench of 2 cells with the learned potential PET-MAD, 64 runs (180 atoms): 2,502 to 6,397 s each on 4 vCPUs (AMD EPYC, Intel Xeon).", "r²SCAN relaxation, 127 runs (180 atoms): 124 to 801 s each on 16 vCPUs (AMD EPYC, Intel Xeon).", "HSE06 single point, 4 runs (180 atoms): 538 to 1,555 s each on 16 vCPUs (AMD EPYC, Intel Xeon)."]}